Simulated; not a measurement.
{"material": "amorphous Al oxynitride with 47% N", "nominal_atomic_percent": {"Al": 45.16, "N": 25.78, "O": 29.07}, "how_its_cells_were_made": "The learned potential PET-MAD-S 1.6 cooled 6 melts of about 103 atoms (starting temperature 3400 to 4100 K) at 76 to 90 K/ps, with its pressure corrected to DFT's, to 45% of their starting temperature, and then to 300 K in a few ps. VASP, in r²SCAN+rVV10 without spin, then relaxed each glass's atoms and volume at 0 K. Springs kept the hot anions from pairing. So fast a quench leaves more disorder than a real glass has, and the composition may really crystallise or unmix.", "cell": "Number 3 of 6. One cell's values scatter about the glass's.", "atoms_in_the_cell": {"Al": 46, "N": 26, "O": 30}, "structure": {"method": "A learned potential's quench, last relaxed in r²SCAN+rVV10 by our DFT code.", "cubic_cell_side_angstrom": 10.301, "positions_angstrom": {"Al": [[9.66, 0.86, 1.62], [10.0, 4.39, 8.7], [3.75, 7.73, 2.28], [7.65, 7.06, 3.26], [8.9, 3.3, 1.03], [8.85, 9.07, 9.85], [8.51, 4.37, 4.28], [1.93, 6.06, 1.13], [6.61, 4.67, 2.5], [6.42, 4.82, 5.91], [0.35, 8.3, 4.88], [5.48, 9.19, 10.2], [2.71, 4.16, 9.08], [3.36, 7.38, 5.53], [2.82, 1.4, 6.57], [7.68, 1.46, 4.38], [8.75, 6.74, 7.49], [4.45, 3.86, 1.21], [1.61, 6.86, 8.27], [7.19, 0.61, 1.19], [0.93, 2.07, 8.09], [0.25, 8.04, 2.08], [1.64, 2.48, 0.67], [6.23, 7.6, 5.54], [4.73, 6.58, 8.06], [3.32, 1.28, 9.36], [3.61, 4.08, 6.62], [3.9, 0.34, 1.63], [1.66, 9.18, 0.2], [0.35, 9.55, 7.7], [5.59, 6.34, 0.71], [4.95, 9.61, 7.28], [3.53, 5.13, 3.36], [0.76, 3.54, 3.29], [8.04, 9.69, 6.84], [0.16, 0.77, 5.28], [8.43, 1.6, 8.88], [8.72, 6.22, 0.46], [1.05, 5.45, 5.69], [5.29, 9.65, 4.21], [2.11, 0.87, 3.75], [8.17, 3.33, 7.01], [8.37, 9.42, 3.84], [4.87, 2.49, 4.45], [5.7, 1.91, 7.33], [6.95, 4.45, 9.18]], "N": [[6.95, 2.67, 8.36], [9.0, 10.15, 8.37], [3.41, 2.89, 0.06], [8.7, 0.2, 5.34], [0.19, 2.58, 1.79], [7.85, 3.02, 5.26], [5.18, 3.3, 6.08], [4.87, 3.74, 3.09], [1.01, 9.83, 4.16], [8.68, 4.58, 10.0], [1.17, 0.63, 6.86], [7.73, 5.11, 7.31], [0.29, 5.75, 7.45], [7.11, 5.61, 4.31], [4.14, 0.89, 7.79], [8.17, 0.58, 2.75], [8.43, 1.64, 0.38], [2.06, 7.92, 1.57], [3.95, 5.7, 1.47], [7.24, 6.35, 1.63], [10.18, 9.48, 0.88], [2.4, 3.0, 7.48], [4.63, 8.77, 5.7], [6.74, 8.52, 3.99], [9.6, 2.74, 7.91], [9.38, 7.87, 3.54]], "O": [[7.51, 7.95, 6.75], [3.34, 9.99, 0.06], [6.46, 0.24, 6.99], [1.58, 7.08, 5.13], [4.02, 4.91, 8.13], [0.94, 2.16, 4.39], [10.24, 4.68, 4.47], [1.49, 1.16, 9.61], [10.02, 8.32, 6.58], [1.27, 8.53, 8.87], [2.74, 4.81, 5.24], [5.45, 0.59, 0.9], [8.81, 7.35, 9.29], [5.9, 1.05, 4.21], [3.08, 7.13, 7.31], [4.03, 9.51, 2.96], [2.58, 1.36, 2.12], [1.91, 4.71, 2.57], [0.0, 6.42, 1.25], [3.41, 1.45, 4.87], [5.09, 8.46, 8.61], [5.01, 8.01, 1.05], [8.17, 3.79, 2.6], [7.24, 9.38, 0.19], [2.15, 5.89, 9.65], [6.12, 4.12, 0.7], [5.95, 6.05, 9.3], [1.04, 3.67, 9.66], [3.88, 6.84, 3.86], [5.32, 6.26, 6.32]]}}, "density": {"method": "The volume that VASP's r²SCAN+rVV10 gave after the learned potential's quench.", "known_error": "It was 4% from the measured density (root mean square) in 45 oxide glasses and dense films.", "g_per_cm3": 3.17}, "thermal_conductivity": {"method": "Calculated by the harmonic theory of Allen and Feldman, in r²SCAN+rVV10 without spin, by our plane-wave PAW DFT code. That relaxed the cell's atoms again at its volume, to 0.003 eV/Å, and found its force constants by perturbation theory, at 500 eV and Γ. They were interpolated to 4×4×4 wavevectors, with the long-ranged forces of the Born charges. A mode's diffusivity sums its couplings to the others by the heat flux, and we gave that sum's delta function a Gaussian's standard deviation of 1.6 meV, which is four spacings of the lower half of the modes. The modes have Bose–Einstein statistics, and the structure is frozen at every temperature. Anharmonicity, the long free paths of sound waves, any electrons' heat and a film's interfaces are left out.", "known_error": "It usually reads low, and it failed its check on films. For about 55 bulk oxide glasses at room temperature, it gave a median 0.8 of the measured value, and 0.65 to 1.1 for eight in ten. About a quarter of those were measured as diffusivities, which we multiplied by our own heat capacities. For 19 oxide and nitride films the median was 0.8 too, but that range was 0.5 to 1.6, and it predicted the changes between one laboratory's films no better than assuming none. In–Zn and In–Ga–Zn oxides read 0.45 to 0.75, and no oxide of Hf or Zr could be checked. Other temperatures are nearly unchecked, and the cold values can be much lower still, as Si₃N₄'s was at 100 K.", "cautions": ["Some of these results are doubtful; see the notes after them."], "at_300_k_w_per_m_k": 1.63, "along_x_y_and_z_at_300_k_w_per_m_k": [1.66, 1.62, 1.63], "by_temperature_w_per_m_k": {"100 K": 0.583, "150 K": 0.96, "200 K": 1.26, "250 K": 1.47, "300 K": 1.63, "400 K": 1.84, "500 K": 1.96, "600 K": 2.03}, "notes_on_the_results": {"cautions": ["In this cell, halving or doubling the Gaussian changes the value at 100 K by 12%."]}}, "dielectric_response": {"method": "Perturbation theory in r²SCAN+rVV10 by our DFT code, on a shifted 2×2×2 mesh, with the ions' part from the harmonic modes at Γ. One soft mode can dominate that part in a cell.", "known_error": "These weren't themselves checked against measurements. In 356 oxide cells both constants were a median 2% above those of a method in VASP, whose static constant erred by about 25% against measured oxides. That one was 1.6 to 1.8 times too high for five of nine films with much La or Zr, and only 0.4 to 0.6 of the four highest measured constants, those of Nb₂O₅, SrTa₂O₆, LaLuO₃ and a bismuth borate.", "electronic_dielectric_constant": 3.56, "static_dielectric_constant": 10.4, "mean_born_charges_e": {"Al": 2.68, "N": -2.36, "O": -2.06}}, "run_times": ["r²SCAN+rVV10 relaxation, perturbation theory with a field and Allen–Feldman sums in our DFT code (102 atoms): 302 s on 16 vCPUs (AMD EPYC)."]}